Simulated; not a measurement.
{"property": "migration barrier of a dopant or an impurity", "host": "C", "host_structure": "diamond-cubic", "guest": "Mn", "defect": "interstitial Mn", "charge": 1, "unpaired_electrons": 0, "choice_of_charge": "A rough first look in r²SCAN tried the charges +3, +2, +1 and 0. This one was taken as the lowest of those over part of the gap. It needn't be the stable one at a given Fermi level.", "definition": "The highest point of the lowest path that was found on which the guest can travel without end in at least one direction, counted from the defect's lowest form (a form is a relaxed local minimum), at a fixed charge and spin. As for diffusion in equilibrium, the path needn't pass through that form, though a guest that starts there has to get out of it first. The guest may take a host atom's site while that atom stays beside it (within 3.3 Å for the lowest form, unless the path has a lower one, and about 4.7 Å on the way, or 0.3 Å more in the larger cell). It leaves out the energy to form the defect, and any trapping at others.", "method": "Plane-wave PAW DFT in our DFT code, on the host's r²SCAN lattice, with the supercell fixed and all atoms free. Forms were relaxed from many starts and joined by climbing-image elastic bands, in r²SCAN at 420 eV, in 128 sites with one mean-value k-point. The search then went on from its low forms and hops in 432 sites with the Γ point. In all it took 51 relaxations and 40 bands in r²SCAN. r²SCAN's barrier is from single points on the deciding structures, at 520 eV with one mean-value k-point. HSE06's adds to each of those the change from r²SCAN to HSE06 in the 128-site cell, where both relaxed the forms and the bands. HSE06 had no search of its own. The barrier has no spin polarisation. Single points at 420 eV, with the searches' k-points, then tested the lowest form and the highest saddle against r²SCAN's triplet and, if that lay under 2.5 eV above, against a start with opposite spins. Warnings about magnetism can come from those. A charged cell has a uniform background, and no correction, which would nearly cancel in a barrier. There is no zero-point, thermal, spin–orbit or added dispersion term.", "known_errors": "Against measured barriers of interstitials, r²SCAN missed 13 in covalent semiconductors, mostly silicon, by 0.11 eV on average (at worst 0.75 too low); 5 of H, Li and He in TiO₂, SnO₂ and In₂O₃ by 0.42 eV on average (at worst 1.15 too low); and 10 loosely measured ones, most in nitrides, by 0.43 eV on average (at worst 1.15 too low). HSE06 did about as well. None was of a halogen or in HfO₂, ZrO₂ or Al₂O₃, and a measured barrier can include trapping or be along a harder direction. The search can miss a lower form or path. A second one, with other random starts and twice the effort, moved 3 of 97 barriers by over 0.1 eV. VASP, on the same structures, came within 0.02 eV of 18 r²SCAN barriers of closed-shell defects in hosts with a gap, on average, and 0.11 at worst.", "migration_barrier_eV": {"r2SCAN": 2.13, "HSE06": 1.95}, "r2SCAN_barrier_is_for_travel": "in all three dimensions", "directions": {"about": "These are r²SCAN's as relaxed, and those by extent count from form A. Directions and planes are in the conventional cell, and stand for their equivalents, which together may span more dimensions than one path does. All but the lowest had a lighter search, and so are upper bounds.", "r2SCAN_barriers_by_extent_of_travel_eV": {"in all three dimensions": 2.12}}, "path": {"about": "Structures and energies here are r²SCAN's as relaxed, before the final single points, and energies count from form A. A letter stands for all of a form's copies by symmetry, and a hop may be taken either way. Up to five of the lowest forms are listed, with those on the path. Other atoms than those named may lie well off their sites.", "forms": {"A": {"r2SCAN_energy_eV": 0.0, "is": "Mn between the sites. Nearest to the guest are 10 C at 1.75 to 1.98 Å."}, "B": {"r2SCAN_energy_eV": 0.18, "is": "Mn on a site of C, with a displaced C atom 1.6 Å from it. Nearest to the guest are 5 C at 1.65 to 1.90 Å."}}, "hops": [{"hop": 1, "between": ["A", "A"], "largest_moves": "Mn by 1.6 Å", "r2SCAN_energies_along_it_eV": [0.0, 0.25, 1.78, 2.12, 1.8, 0.26, 0.0], "is_the_highest": true, "its_moments_or_occupations_change_on_the_way": true}], "a_sequence_of_hops_that_repeats": [1], "at_the_highest_saddle": "Nearest to the guest are 6 C at 1.60 to 1.98 Å."}, "r2SCAN_as_relaxed_by_sites_in_the_supercell_eV": {"128": 2.17, "432": 2.12, "128, for the larger cell's form and saddle": 2.17}, "structures": {"about": "The cells are the host's r²SCAN ones. The atoms are those within 4.5 Å of the guest, in Å from it, as r²SCAN relaxed them. The saddle needn't lie beside the lowest form.", "space_group": "Fd-3m (227)", "conventional_cell_ang": [[3.56, 0.0, 0.0], [0.0, 3.56, 0.0], [0.0, 0.0, 3.56]], "supercell_ang": [[0.0, 10.68, 10.68], [10.68, 0.0, 10.68], [10.68, 10.68, 0.0]], "lowest_form": ["Mn 0.00 0.00 0.00", "C -1.01 1.01 -1.01", "C -1.17 -0.78 1.07", "C 0.78 -1.07 -1.17", "C 1.08 1.17 0.78", "C -0.22 -0.04 1.89", "C 0.04 -1.89 -0.22", "C 1.89 0.22 0.04", "C -1.97 0.06 0.01", "C -0.06 -0.01 -1.97", "C 0.01 1.97 -0.06", "C 0.80 -0.85 2.64", "C 0.85 -2.64 0.80", "C 2.64 -0.80 0.85", "C 1.71 -1.71 1.71", "C -0.98 -2.66 -0.97", "C -0.97 0.98 2.66", "C 2.66 0.97 -0.98", "C -2.76 -0.85 -0.94", "C -0.93 2.76 0.85", "C 0.85 0.94 -2.76", "C -2.78 0.99 0.86", "C -0.98 -0.86 -2.78", "C 0.86 2.78 -0.99", "C -1.85 -1.73 -1.84", "C -1.84 1.86 1.73", "C 1.73 1.84 -1.86", "C -1.91 -1.80 1.76", "C 1.76 1.91 1.80", "C 1.80 -1.76 -1.91", "C -1.86 1.86 -1.86", "C -0.96 -2.64 2.63", "C 2.63 0.96 2.64", "C 2.64 -2.63 -0.96", "C -0.06 -3.51 1.71", "C 1.71 0.06 3.51", "C 3.51 -1.71 -0.06", "C -2.76 -2.64 0.83", "C 0.83 2.76 2.64", "C 2.64 -0.83 -2.76", "C -2.77 -0.83 2.65", "C 0.83 -2.65 -2.77", "C 2.65 2.77 0.83", "C -0.07 -1.75 3.53", "C 1.75 -3.53 -0.07", "C 3.53 0.07 1.75", "C -1.86 -3.52 -0.06", "C -0.06 1.86 3.52", "C 3.52 0.06 -1.86", "C -2.74 0.94 -2.74", "C -2.74 2.74 -0.94", "C -0.94 2.74 -2.74", "C -1.87 0.07 3.54", "C -0.06 -3.53 -1.87", "C 3.54 1.87 -0.07", "C -3.64 -1.74 -0.05", "C -0.05 3.64 1.74", "C 1.74 0.05 -3.64", "C -3.65 0.07 1.74", "C -0.06 -1.74 -3.65", "C 1.74 3.65 -0.07", "C -3.63 0.06 -1.84", "C -1.84 3.63 -0.06", "C -0.06 1.84 -3.63", "C -3.64 1.86 -0.05", "C -1.86 0.05 -3.64", "C -0.05 3.64 -1.86"], "highest_saddle": ["Mn 0.00 0.00 0.00", "C 1.51 0.14 0.51", "C 0.14 1.51 -0.52", "C 0.04 -0.90 1.55", "C -0.90 0.04 -1.55", "C -0.78 -1.75 0.51", "C -1.75 -0.78 -0.51", "C 2.07 -0.76 -0.45", "C -0.76 2.07 0.45", "C 1.02 -1.62 -1.32", "C -1.62 1.02 1.32", "C -0.77 0.11 2.29", "C 0.11 -0.77 -2.29", "C 0.14 -2.55 -0.42", "C -2.55 0.14 0.42", "C 2.07 1.08 1.40", "C 1.08 2.07 -1.40", "C 1.05 -1.67 2.28", "C -1.67 1.05 -2.28", "C 1.05 1.93 2.23", "C 1.93 1.05 -2.23", "C 2.87 0.17 -1.36", "C 0.17 2.87 1.36", "C 0.16 1.03 3.12", "C 1.03 0.16 -3.12", "C -1.68 -2.57 1.36", "C -2.57 -1.68 -1.36", "C 2.88 -1.67 0.46", "C -1.67 2.88 -0.46", "C 1.94 -2.53 1.34", "C -2.53 1.94 -1.34", "C 2.88 1.97 0.44", "C 1.97 2.88 -0.44", "C 1.05 -3.43 0.46", "C -3.43 1.05 -0.46", "C -1.67 -0.75 3.16", "C -0.75 -1.67 -3.16", "C 2.89 0.15 2.28", "C 0.15 2.89 -2.28", "C -0.75 -3.43 -1.34", "C -3.43 -0.75 1.34", "C -2.54 -1.64 2.24", "C -1.64 -2.54 -2.24", "C 1.95 -0.74 3.14", "C -0.74 1.95 -3.14", "C 1.93 -2.51 -2.22", "C -2.51 1.93 2.22", "C 3.75 1.06 -0.45", "C 1.06 3.75 0.45", "C 3.75 -0.75 1.35", "C -0.75 3.75 -1.35", "C 0.15 -2.55 3.15", "C -2.55 0.15 -3.15", "C 1.05 0.15 4.01", "C 0.15 1.05 -4.01", "C -0.75 -3.43 2.24", "C -3.43 -0.75 -2.24", "C -3.44 -2.55 -0.45", "C -2.55 -3.44 0.45", "C -0.75 -1.64 4.03", "C -1.64 -0.74 -4.03", "C 3.73 -0.73 -2.24", "C -0.73 3.73 2.24"]}, "warnings_in_any_run_including_those_set_aside": {"cutoff_below_recommended": "The cutoff of 420 eV is below the recommended 500 eV.", "changed_orbitals": "An atom's p, d or f electrons moved to other orbitals or atoms between two SCF runs.", "neb_electronic_states": "The barrier may be based on energies from two different electronic states.", "neb_end_point": "The first end point is at least 0.002 eV higher than another geometry on the same side of the energy maximum, so the barrier from this end point is underestimated.", "lost_moment": "An atom or the cell lost its initial magnetic moment."}, "run_times": ["a first look at one charge, with several r²SCAN relaxations side by side, in our DFT code (129 atoms): 369 s on 16 vCPUs (AMD EPYC).", "a stretch of the search, which is many r²SCAN relaxations and elastic bands, in our DFT code, 2 runs (129 to 433 atoms): 4,393 to 4,601 s each on 16 vCPUs (AMD EPYC).", "r²SCAN single point, in our DFT code, 3 runs (129 atoms): 15 to 16 s each on 16 vCPUs (AMD EPYC).", "r²SCAN single point, at the higher cutoff and on the finer mesh, in our DFT code, 3 runs (433 atoms): 69 to 92 s each on 16 vCPUs (AMD EPYC).", "relaxations in r²SCAN and then in HSE06, in our DFT code, 2 runs (129 atoms): 87 to 90 s each on 16 vCPUs (AMD EPYC).", "elastic bands in r²SCAN and then in HSE06, with their ends' relaxations, in our DFT code (129 atoms): 973 s on 16 vCPUs (AMD EPYC).", "HSE06 single point, in our DFT code (129 atoms): 46 s on 16 vCPUs (AMD EPYC).", "r²SCAN single points that test a closed shell against spin-polarised states, in our DFT code (433 atoms): 342 s on 16 vCPUs (AMD EPYC).", "r²SCAN and HSE06 single points that test a closed shell against spin-polarised states, in our DFT code, 2 runs (129 atoms): 137 to 248 s each on 16 vCPUs (AMD EPYC)."]}